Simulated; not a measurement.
{"formula": "Ge4TeSe3", "space_group": "Pmn2_1", "property": "point defect", "of": {"defect": "Se vacancy", "site": ["Se", "2a", 0, 0.7632, 0.0276]}, "method": {"name": "DD-RSH-CAM supercell at one k-point, with the atoms held where r²SCAN+rVV10 left them after a search in PBEsol, and corrected for its size", "program": "VASP 6.6.1, with our DFT code for the band gap and the permittivities, and pydefect 0.10.1 for the correction", "known_error": "Seven anion vacancies' levels were 0.2 eV from measured ones on average."}, "notes": ["VASP then ran DD-RSH-CAM on seven of the defect's structures and on the perfect cell, with the atoms held. Those are the states that were stable in r²SCAN or might become so, and the hybrid hasn't tested any other charge. The valence-band top is the perfect cell's highest level, moved by r²SCAN's step from its k-point to the true top, and the gap of 0.7 eV is DD-RSH-CAM's by our DFT code. These values leave out spin–orbit coupling, which narrows the ground state's gap by 0.05 eV. DD-RSH-CAM's share of exact exchange falls from 100% at short range to 3% at long range, which is the inverse of the crystal's electronic permittivity, and is half way between at 0.4 Å.", "The remaining notes are on the crystal's structure and ground state.", "Without spin–orbit coupling, a narrow gap in r²SCAN+rVV10 of a compound of Sb, Te, Hg or Tl can be too wide as well as too narrow."], "caution": "Some of these results are doubtful; see the notes after them.", "values": {"host_band_gap_eV": 0.69, "stable_charges": null, "transition_levels": [{"charges": "+2/0", "above_valence_band_eV": null, "below_conduction_band_eV": null}, {"charges": "0/-2", "above_valence_band_eV": null, "below_conduction_band_eV": null}]}, "structure": {"cell": {"a": 11.43, "b": 5.817, "c": 5.823}, "sites": [["Ge", "2a", 0, 0.2087, 0], ["Ge", "2a", 0, 0.7597, 0.4687], ["Ge", "4b", 0.2452, 0.712, 0.9689], ["Te", "2a", 0, 0.2449, 0.5223], ["Se", "2a", 0, 0.7632, 0.0276], ["Se", "4b", 0.2495, 0.2698, 0.0242]], "relaxed_in": "r²SCAN+rVV10", "starting_structure": "a calculated one from the Alexandria database"}, "ground_state": {"method": "r²SCAN+rVV10", "program": "our DFT code", "energy_above_hull_meV_per_atom": 69, "magnetic_order": "none"}, "notes_on_the_results": {"notes": ["By its imaginary polar vibration the perfect crystal would distort at 0 K, and these numbers are for the undistorted form.", "Charges from +2 to −4 were calculated, in a supercell of 64 atoms whose images lie 11.6 Å apart. There, at one mean-value k-point, away from Γ, VASP relaxed 24 defect structures with PBEsol, and then, with r²SCAN+rVV10, the best at each charge that the defect held. A relaxation stops, often at its first step in the second functional, once it is predicted to gain under 4 meV more in the first or 8 meV in the second, and that gain is counted. One that runs out of steps may have up to 50 meV left. The size correction (after Kumagai and Oba) uses a static permittivity taken as 55 to over 200 by axis. In our DFT code's perturbation theory with r²SCAN a polar vibration is imaginary, at 63i cm⁻¹, so the crystal has no static permittivity of its own, and that vibration is taken as real and very soft. Of two sites it is on the one that is lowest at a charge of +2, by 0.06 eV in PBEsol. Its other charges were started only there, and on another site its levels may differ.", "The study in r²SCAN has these doubts. A charge more negative than −2 would be unusual for this defect, and isn't counted. Whether a charge more negative than −2 is stable isn't known, since that turns on an energy that this method can't give. The hybrid ran only on its structures, so a level beside a charge of −4 isn't settled here either.", "A carrier is widely spread in the hybrid. In so small a cell its exchange with itself and the size correction then make its level too deep, so that isn't settled. In our tests such acceptors came out 0.15 to 0.35 eV deeper than measured.", "A charge of −4 isn't counted, since its last carriers may belong to the host, and stay near the defect only in so small a cell. But it may be a real state of the defect.", "As the Fermi level rises through the gap, the defect's charge seems to go from +2 to 0, then −2, then −3, then −4. (+2/0) isn't settled, and came out 0.09 eV above the valence-band top and 0.61 eV below the conduction-band bottom. It takes more than one electron at once (negative U), and there the charge +1 lies 0.48 eV higher. (0/−2) isn't settled, and came out 0.25 eV above the valence-band top and 0.44 eV below the conduction-band bottom. It takes more than one electron at once, but there the charge −1 lies 0.00 eV higher, so near that a negative U isn't shown. (−2/−3) isn't settled, and came out 0.47 eV above the valence-band top and 0.22 eV below the conduction-band bottom. (−3/−4) isn't settled, and came out 0.50 eV above the valence-band top and 0.19 eV below the conduction-band bottom.", "Counting from the valence-band top, the study from r²SCAN+rVV10's energies, in HSE06's gap of 0.9 eV, has (+2/−2) at 0.10 eV; (−2/−4) at 0.44 eV. That puts (+2/−2) 0.78 eV and (−2/−4) 0.45 eV below HSE06's conduction-band bottom. Not all of that study's levels are settled.", "At a charge of +2, its 4 nearest Ge (at first 2.57 to 2.84 Å away) move by up to 0.5 Å outwards and 0.1 Å inwards. At a charge of 0, one Ge atom nearby moves 3.2 Å, into the empty site, and then has 4 Ge at 2.55 to 2.81 Å. At a charge of −2, one Ge atom nearby moves 3.2 Å, into the empty site, and then has 4 Ge at 2.53 to 2.69 Å. At a charge of −3, with one unpaired electron and 41% of the atoms' spin on two Ge, one Ge atom nearby moves 2.6 Å, into the empty site, and then has 5 Ge at 2.52 to 3.07 Å. At a charge of −4, one Ge atom nearby moves 2.7 Å, into the empty site, and then has 5 Ge at 2.51 to 3.02 Å.", "At a charge of 0 a carrier has a wide orbital, which in so small a cell gains up to 0.06 eV too much by exchange with itself, so it may be bound that much less.", "That near the valence-band top, and at so high a charge, (+2/0) may not lie in the gap at all, given the error of the correction for the cell's size. That near the conduction-band bottom, and at so high a charge, (−2/−3) and (−3/−4) may not lie in the gap at all, given the error of the correction for the cell's size. At a charge of −3 or −4 the defect has more electrons than its kind usually holds. The extra electrons may be trapped on the host's atoms beside it, and no run shows whether they would be lower if trapped far away.", "At a charge of 0, −2, −3 and −4 it has in effect become Ge on Se's site beside a vacancy of Ge. No barrier to that change was calculated, so a plain vacancy may persist, with other levels. Only the nearest neighbours are listed, so longer bonds may be left out."]}, "run_times": {"this_property": ["Our DFT code, r²SCAN DFPT permittivity and Born charges with their ground state (16 atoms, 100 k-points, 800-point k-mesh for the density and further k-points of its own for the field's response): 52 s on one H100 GPU.", "Our DFT code, RPA@r²SCAN dielectric matrix at one q-point with its ground state (16 atoms, 2 k-points, 1,615 empty bands, 150 eV screening cutoff): 59 s on 16 vCPUs (AMD EPYC).", "Our DFT code, DD-RSH-CAM single point (16 atoms, 75 k-points): 3.1 min on 32 vCPUs (AMD EPYC).", "Our DFT code, DD-RSH-CAM's screened stand-in single point with band energies (16 atoms, 75 k-points, bands at 4 k-points): 4.8 min on 32 vCPUs (AMD EPYC).", "Our DFT code, r²SCAN single point, 2 runs (16 atoms): 22 s (24 k-points) and 40 s (100 k-points) on 4 vCPUs (Intel Xeon 6975P-C).", "Our DFT code, r²SCAN single point with band energies, 6 runs (16 atoms): from 28 s (64 k-points, bands at 30 k-points) to 87 s (64 k-points, bands at 78 k-points) on 4 vCPUs, summing to 5.7 min.", "Our DFT code, HSE06 single point with band energies (16 atoms, 75 k-points, bands at 4 k-points): 3.4 min on 32 vCPUs (AMD EPYC).", "Our DFT code, r²SCAN DFPT Γ-point phonons, permittivity and Born charges with their ground state (16 atoms, 100 k-points, 800-point k-mesh for the density and further k-points of its own for the field's response): 27 min on 16 vCPUs (AMD EPYC).", "pydefect, finite-size charge corrections, 31 runs: 3 to 4 s each on 4 vCPUs, summing to 98 s.", "Its runs, timed or not, include those on the perfect crystal, and the semilocal search for the defect's structures."]}}